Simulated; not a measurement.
{"formula": "Rb2Zn2AsP", "space_group": "P-6m2", "property": "point defect", "of": {"defect": "Cr on Zn's site", "site": ["Zn", "1c", "1/3", "2/3", 0]}, "method": {"name": "HSE06 supercell at one k-point, with the atoms held where r²SCAN+rVV10 left them after a search in PBEsol, and corrected for its size", "program": "VASP 6.6.1, with our DFT code for the band gap and the permittivities, our DFT code for the step to the valence-band top, and pydefect 0.10.1 for the correction", "known_error": "Twelve levels of V to Ni in five semiconductors, none an oxide or halide, lay 0.2 eV too near the valence band on average and up to 0.75. Any check of this hybrid's levels against measurement, here or in the notes, used r²SCAN's step from the supercell's highest filled level to the valence-band top. None was repeated with the hybrid's own step, which is used here. That step is calculated in our DFT code, and is taken to be the same in VASP."}, "notes": ["Charges from +4 to −2 were calculated, in a supercell of 54 atoms whose images lie 10.8 Å apart. There, at one mean-value k-point, away from Γ, VASP relaxed 38 defect structures with PBEsol, and then, with r²SCAN+rVV10, the best at each charge that the defect held. A relaxation stops, often at its first step in the second functional, once it is predicted to gain under 4 meV more in the first or 8 meV in the second, and that gain is counted. One that runs out of steps may have up to 50 meV left. The size correction (after Kumagai and Oba) uses a static permittivity of 6.7 to 13.0 by axis. Of two sites it is on the one that is lowest at a charge of +4, by 0.59 eV in PBEsol. Its other charges were started only there, and on another site its levels may differ.", "Where Cr has a partly filled d or f shell, its levels are less sure, since its structures and spins come from semilocal functionals, and a hybrid too can misplace such a shell.", "Only the nearest neighbours are listed, so longer bonds may be left out."], "caution": "The crystal's structure or ground state is in some doubt; see the notes after the results.", "values": {"host_band_gap_eV": 1.18, "stable_charges": [0, -1], "transition_levels": [{"charges": "0/-1", "above_valence_band_eV": 1.0, "below_conduction_band_eV": 0.18}]}, "structure": {"cell": {"a": 4.144, "c": 10.777}, "sites": [["Rb", "2g", 0, 0, 0.2472], ["Zn", "1c", "1/3", "2/3", 0], ["Zn", "1f", "2/3", "1/3", 0.5], ["As", "1d", "1/3", "2/3", 0.5], ["P", "1e", "2/3", "1/3", 0]], "relaxed_in": "r²SCAN+rVV10", "starting_structure": "a calculated one from the Open Quantum Materials Database"}, "ground_state": {"method": "r²SCAN+rVV10", "program": "our DFT code", "energy_above_hull_meV_per_atom": 7, "magnetic_order": "none"}, "notes_on_the_results": {"notes": ["VASP then ran HSE06 on five of the defect's structures and on the perfect cell, with the atoms held. Those are the states that were stable in r²SCAN or might become so, with any other spin that lay lowest in PBEsol but that neither of the two could hold, and the hybrid hasn't tested any other charge. The valence-band top is the perfect cell's highest level, moved by HSE06's own step from its k-point to the true top, and the gap of 1.2 eV is HSE06's by our DFT code. The step from the perfect cell's highest filled level to the valence-band top is 0.30 eV, by two HSE06 runs in our DFT code on r²SCAN+rVV10's structures: the perfect supercell at its one k-point, and the crystal's own cell on a k-mesh. Having only one k-point shifts that level, usually downwards through the exact exchange, and counting the step from it cancels that error.", "As the Fermi level rises through the gap, the defect's charge goes from 0 to −1. (0/−1) lies 1.00 eV above the valence-band top and 0.18 eV below the conduction-band bottom. No positive state was found to be stable in the gap.", "Counting from the valence-band top, the study from r²SCAN+rVV10's energies, in the same gap, has (0/−1) at 1.01 eV.", "At a charge of 0, with four unpaired electrons and 91% of the atoms' spin on one Cr, it has 3 P at 2.42 to 2.46 Å, where Zn had 3 P at 2.39 Å. At a charge of −1, with five unpaired electrons and 90% of the atoms' spin on one Cr, it has 3 P at 2.46 Å, where Zn had 3 P at 2.39 Å.", "In HSE06 some of the charge is in a band at a charge of +2, +1 and −2, so those are left out.", "The remaining notes are on the crystal's structure and ground state.", "At its size, the gap in r²SCAN+rVV10 is typically 20 to 40% too narrow, by our tests, and can be under half the real one."]}, "run_times": {"this_property": ["Our DFT code, r²SCAN single point, 2 runs (6 atoms): 12 s (324 k-points) and 13 s (108 k-points) on 4 vCPUs (Intel Xeon).", "Our DFT code, r²SCAN single point with band energies, 3 runs (6 atoms): from 11 s (192 k-points, bands at 3 k-points) to 33 s (192 k-points, bands at 87 k-points) on 4 vCPUs (Intel Xeon), summing to 56 s.", "Our DFT code, HSE06 single point with band energies (6 atoms, 147 k-points, bands at 1 k-point): 38 s on 16 vCPUs (Intel Xeon).", "Our DFT code, r²SCAN DFPT Γ-point phonons, permittivity and Born charges with their ground state (6 atoms, 192 k-points, 3,200-point k-mesh for the density and further k-points of its own for the field's response): 1.7 min on 16 vCPUs (Intel Xeon).", "pydefect, finite-size charge corrections, 43 runs: 1 to 3 s each on 4 vCPUs, summing to 92 s.", "Our DFT code, HSE06 single point of the perfect supercell for the step to the valence-band top (54 atoms, 1 k-point): 23 s on 16 vCPUs (Intel Xeon).", "Our DFT code, HSE06 single point with band edges for the step to the valence-band top (6 atoms, 147 k-points): 13 s on 16 vCPUs (Intel Xeon).", "Its runs, timed or not, include those on the perfect crystal, and the semilocal search for the defect's structures."]}}